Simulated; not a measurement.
{"formula": "Ta4W3", "space_group": "R-3m", "property": "relaxed structure and formation energy", "method": {"name": "r²SCAN", "program": "dft", "known_error": "On alloys and other crystals with few anions or none in our tests, it missed measured formation enthalpies by 0.05 eV per atom and volumes by 1.5% on average. Its competing phases and elements may have used any of our builds. Put on one zero, their energies agreed within 0.13 meV per atom in nine of ten, but about one magnetic run in fifty ended in another state."}, "notes": ["A learned potential took the relaxation's first steps, and DFT finished it. No distortion of lower symmetry was looked for, except any that an order of spins or orbitals brings, so the crystal may be unstable against one.", "The values with spin–orbit coupling rest on a further run, with no atom moved. All the others leave it out.", "The hull is built from a list of measured and predicted phases of these elements, in the same method. Most of those were relaxed by a learned potential and then loosely by DFT, which in a few left the potential's cell as it was.", "In our tests the cohesive energies of 22 transition metals missed by 0.4 eV per atom on average, and a compound carries its elements' errors in proportion.", "The states at the Fermi level are averaged over about 0.1 eV.", "A label such as Ta1 counts that element's sites, in the structure's order.", "The formation energy is relative to bcc Ta and bcc W."], "caution": "Some of these results are doubtful; see the notes after them.", "values": {"formation_energy_eV_per_atom": -0.06, "energy_above_hull_meV_per_atom": 35, "cohesive_energy_eV_per_atom": 8.02, "band_gap_eV": 0.0, "states_at_fermi_level_per_eV_per_atom": 0.83, "unenhanced_sommerfeld_coefficient_mJ_per_K2_per_mol_of_atoms": 1.95, "density_g_per_cm3": 17.88, "volume_Å3_per_atom": 16.92, "magnetic_order": "none", "formation_energy_with_spin_orbit_eV_per_atom": -0.055, "band_gap_with_spin_orbit_eV": 0.0, "states_at_fermi_level_with_spin_orbit_per_eV_per_atom": 0.86, "dimensions_of_bonding": 3, "is_polar": false, "nearest_neighbours_Å": {"Ta–Ta": 2.76, "Ta–W": 2.79}, "neighbours": {"Ta1": "7 W (3 at 2.80, 1 at 2.82 and 3 at 3.23 Å) and 7 Ta (3 at 2.81, 1 at 2.83 and 3 at 3.23 Å)", "Ta2": "5 Ta (1 at 2.76, 3 at 2.81 and 1 at 2.83 Å) and 9 W (3 at 2.79, 3 at 3.22 and 3 at 3.25 Å)", "W1": "12 Ta (6 at 2.80 and 6 at 3.25 Å) and 2 W at 2.80 Å", "W2": "10 Ta (4 at 2.79 to 2.82 and 6 at 3.22 to 3.23 Å) and 4 W at 2.80 Å"}, "lowest_mixture_of_other_formulas": [{"formula": "TaW", "space_group": "Imma", "share_of_atoms": 0.571, "formation_energy_eV_per_atom": -0.107, "structure_is_from": "OQMD"}, {"formula": "Ta2W", "space_group": "I4/mmm", "share_of_atoms": 0.429, "formation_energy_eV_per_atom": -0.079, "structure_is_from": "Alexandria"}], "energy_above_that_mixture_meV_per_atom": 35}, "structure": {"cell": {"a": 4.57, "c": 19.647}, "sites": [["Ta", "6c", 0, 0, 0.2859], ["Ta", "6c", 0, 0, 0.4298], ["W", "3a", 0, 0, 0], ["W", "6c", 0, 0, 0.1426]], "relaxed_in": "r²SCAN", "before_relaxation": {"source": "a calculated one from the Alexandria database", "space_group": "R-3m", "cell": {"a": 4.588, "c": 19.777}, "sites": [["Ta", "6c", 0, 0, 0.2858], ["Ta", "6c", 0, 0, 0.4297], ["W", "3a", 0, 0, 0], ["W", "6c", 0, 0, 0.1426]]}}, "notes_on_the_results": {"notes": ["Another structure of this formula, one from Alexandria in space group Cm, lies 20 meV per atom below the crystal. That structure has a formation energy of −0.080 eV per atom and 17.0 Å³ per atom, and is listed with 7 atoms in its primitive cell. On its own mesh of k-points, that structure's gap is zero in r²SCAN.", "No lower state came from starting with parallel or opposed spins."]}, "run_times": {"relaxation_and_ground_state": ["The learned potential PET-MAD, first guess at the structure, which DFT may not use (7 atoms): 12 s on 4 vCPUs (AMD EPYC).", "r²SCAN single point, 12 runs: from 4 s (7 atoms, 320 k-points, light settings) to 33 s (14 atoms, 169 k-points, spin-polarised, light settings) on 4 vCPUs (Intel Xeon), summing to 3.8 min.", "r²SCAN relaxation (7 atoms, 320 k-points, 5 steps): 9 s on 4 vCPUs (AMD EPYC).", "r²SCAN relaxation (7 atoms, 864 k-points, 5 steps): 7 s on 16 vCPUs (AMD EPYC).", "r²SCAN single point with band energies (7 atoms, 392 k-points, bands at 213 k-points): 15 s on 4 vCPUs (AMD EPYC).", "r²SCAN single point with density of states (7 atoms, 196 k-points, 1,568-point k-mesh for the density of states): 23 s on 4 vCPUs (Intel Xeon).", "r²SCAN+SOC single point with density of states (7 atoms, 196 k-points, 1,568-point k-mesh for the density of states): 13 s on 16 vCPUs (AMD EPYC).", "Together these used 25 vCPU-minutes."]}}